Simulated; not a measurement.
{"formula": "V5B2As", "space_group": "I4/mcm", "property": "electric field gradients and quadrupole couplings", "method": {"name": "r²SCAN", "program": "dft", "known_error": "In our tests on 74 crystals, 83 quadrupole couplings of various elements lay typically 10% from the measured ones, and within 25% four times in five, though small ones can be far off."}, "notes": ["The gradients are for atoms at rest. Vzz is the tensor's principal value of largest size. A coupling is the size of eQVzz/h, for the isotope's tabulated quadrupole moment Q (Stone, IAEA, INDC(NDS)-0833, 2021). A site's number counts its element's sites in the structure's order."], "caution": "Some of these results are doubtful; see the notes after them.", "values": {"sites": {"V1": {"Vzz_1e21_V_per_m2": 5.68, "asymmetry": 0.0, "isotope": "51V", "quadrupole_coupling_size_MHz": 7.14, "highest_NQR_line_MHz": 1.53}, "V2": {"Vzz_1e21_V_per_m2": -2.5, "asymmetry": 0.43, "isotope": "51V", "quadrupole_coupling_size_MHz": 3.14, "highest_NQR_line_MHz": 0.659}, "B": {"Vzz_1e21_V_per_m2": 0.46, "asymmetry": 0.11, "isotope": "11B", "quadrupole_coupling_size_MHz": 0.449, "highest_NQR_line_MHz": 0.225}, "As": {"Vzz_1e21_V_per_m2": 5.62, "asymmetry": 0.0, "Vzz_axis": "along c (towards a neighbouring V)", "isotope": "75As", "quadrupole_coupling_size_MHz": 42.3, "highest_NQR_line_MHz": 21.1}}}, "structure": {"cell": {"a": 5.774, "c": 10.757}, "sites": [["V", "4c", 0, 0, 0], ["V", "16l", 0.1677, 0.6677, 0.1362], ["B", "8h", 0.384, 0.884, 0], ["As", "4a", 0, 0, 0.25]], "relaxed_in": "r²SCAN", "starting_structure": "a calculated one from the Alexandria database"}, "ground_state": {"method": "r²SCAN", "program": "dft", "energy_above_hull_meV_per_atom": 0, "magnetic_order": "none"}, "notes_on_the_results": {"notes": ["By Löwdin's projections, As's p orbital along the axis of Vzz holds 1.25 electrons, and the two across it 1.30 each on average. These counts move charge from anions to cations, so they compare only between sites with like neighbours, and to about 0.03 electron. In our tests an imbalance of under 0.2 electron followed the gradient poorly.", "At V1, V2 and B, a coarser mesh of k-points may change the gradient by up to a quarter, or by 0.04 × 10²¹ V/m² where it is small."]}, "run_times": {"this_property": ["r²SCAN single point with electric field gradients (16 atoms, 1,024 k-points): 12 s on 16 vCPUs (AMD EPYC).", "r²SCAN single point with electric field gradients (16 atoms, 600 k-points): 18 s on 4 vCPUs (AMD EPYC).", "r²SCAN single point (16 atoms, 600 k-points): 33 s on 4 vCPUs (AMD EPYC).", "Together these used 6.6 vCPU-minutes."]}}